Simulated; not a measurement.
{"formula": "Ti0.476Hf1.524Cu", "space_group": "I4/mmm", "property": "random alloy", "of": {"alloy": "(Ti1-xHfx)2Cu", "x": 0.762}, "method": {"name": "r²SCAN on a special quasirandom cell of 63 atoms, at 0 K and without the entropy of mixing", "program": "The DFT code, and icet 4.0 for the arrangement", "known_error": "We have no test on such alloys, and in our tests on eight alloys of two metals, the mixing energy missed the measured or fitted one by 17 meV per atom on average, and by 48 in Cu–Au."}, "notes": ["Neither end member was found to have moments, and the cell was calculated without spin.", "The formation energy is relative to hcp Hf, ω-Ti (lower in r²SCAN than its usual form) and fcc Cu.", "Our list of phases has no other structure of this formula, so none was compared."], "structure": {"cell": {"a": 3.112, "c": 11.009}, "sites": [[{"Ti": 0.238, "Hf": 0.762}, "4e", 0, 0, 0.343], ["Cu", "2a", 0, 0, 0]], "relaxed_in": "r²SCAN", "starting_structure": "one between the relaxed Ti2Cu and Hf2Cu, both begun in the structure of Ti2Cu, which is a calculated one from the Materials Project"}, "values": {"mixing_energy_meV_per_atom": 17.5, "interaction_parameter_eV_per_shared_site": 0.145, "formation_energy_eV_per_atom": -0.127, "density_g_per_cm3": 11.16, "volume_Å3_per_atom": 17.76, "volume_above_vegards_law_percent": 0.4}, "ground_state": {"method": "r²SCAN", "program": "dft", "energy_above_hull_meV_per_atom": 18}, "notes_on_the_results": {"notes": ["The mixing energy takes the end members on the cell's own k-points, and would be 17.4 meV per atom with them on their usual meshes. In our tests on small cells of metals, the k-points left errors of up to 4 meV per atom in the mixing energy.", "The structure is the supercell's average, in Ti2Cu's symmetry, and the atoms lie up to 0.20 Å from its sites. A learned potential took the relaxation's first steps, and DFT finished it."]}, "run_times": {"this_property": ["r²SCAN single point, 9 runs (3 atoms): from 3 s (243 k-points, spin-polarised) to 33 s (2,520 k-points) on 4 vCPUs (AMD EPYC), summing to 64 s.", "r²SCAN single point, 2 runs: 21 s (3 atoms, 2,520 k-points) and 8.9 min (63 atoms, 120 k-points) on 16 vCPUs (AMD EPYC).", "r²SCAN relaxation, 2 runs (3 atoms, 800 k-points): 8 s (6 steps) and 8 s (5 steps) on 4 vCPUs (AMD EPYC).", "r²SCAN relaxation, 3 runs (5 steps): from 9 s (3 atoms, 3,888 k-points) to 9.3 min (63 atoms, 48 k-points) on 16 vCPUs (AMD EPYC), summing to 9.7 min.", "r²SCAN single point with band energies, 2 runs (3 atoms): 5 s (800 k-points, bands at 346 k-points) and 8 s (1,125 k-points, bands at 387 k-points) on 4 vCPUs (AMD EPYC).", "The learned potential PET-MAD, first guess at the structure, which DFT may not use (3 atoms): 13 s on 4 vCPUs (AMD EPYC).", "The learned potential PET-MAD, relaxations of the shaken end members, with the choice of their supercell (63 atoms): 29 s on 4 vCPUs (Intel Xeon).", "icet and the learned potential PET-MAD, search for a special quasirandom structure, and its relaxation to start DFT from (63 atoms): 36 s on 4 vCPUs (AMD EPYC).", "Together these used 5.2 vCPU-hours.", "Its runs, timed or not, include those on its pure end members."]}}